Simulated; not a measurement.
{"formula": "AgPbF6", "space_group": "P-1", "property": "electric field gradients and quadrupole couplings", "method": {"name": "r²SCAN", "program": "dft", "known_error": "In our tests on 74 crystals, none a known magnet or with a U, 83 quadrupole couplings lay typically 10% from the measured ones, but small ones can be far off, and in four salts with nearly degenerate d orbitals Fe's Mössbauer splittings were mostly 1.6 to 3 times too large."}, "notes": ["The gradients are for atoms at rest. Vzz is the tensor's principal value of largest size. A site's number counts its element's sites in the structure's order.", "Spin–orbit coupling is left out, which can move the gradients at and beside Pb. In our tests it moved some heavy elements' by next to nothing, and Bi's in Bi₂Se₃ by over half.", "We haven't compared a gradient at Pb with measurement, so the known error doesn't cover it.", "The gradients are those of the magnetic state, whose order, uneven filling of the orbitals or slight distortion can give a site a gradient or an asymmetry that the structure's symmetry forbids. Where it makes a site's atoms differ, the largest is given.", "The remaining notes are on the crystal's structure and ground state.", "r²SCAN can choose the wrong magnetic order, or give one to a crystal that really has none."], "caution": "The crystal's structure or ground state is in some doubt; see the notes after the results.", "values": {"sites": {"Ag": {"Vzz_1e21_V_per_m2": -21.7, "asymmetry": 0.05, "Vzz_axis": "at 89° to its shortest bond (to F)"}, "Pb": {"Vzz_1e21_V_per_m2": -22.7, "asymmetry": 0.11}, "F1": {"Vzz_1e21_V_per_m2": 15.9, "asymmetry": 0.36}, "F2": {"Vzz_1e21_V_per_m2": 15.0, "asymmetry": 0.42}, "F3": {"Vzz_1e21_V_per_m2": 18.3, "asymmetry": 0.08}}}, "structure": {"cell": {"a": 5.189, "b": 5.221, "c": 5.785, "alpha": 88.93, "beta": 65.84, "gamma": 61.49}, "sites": [["Ag", "1a", 0, 0, 0], ["Pb", "1g", 0, 0.5, 0.5], ["F", "2i", 0.1368, 0.1096, 0.2613], ["F", "2i", 0.1702, 0.2424, 0.7484], ["F", "2i", 0.4539, 0.4332, 0.2724]], "relaxed_in": "r²SCAN", "starting_structure": "a calculated one from the Materials Project"}, "ground_state": {"method": "r²SCAN", "program": "dft", "energy_above_hull_meV_per_atom": 2, "magnetic_order": "antiferromagnetic"}, "notes_on_the_results": {"notes": ["By Löwdin's projections, Ag's d orbitals hold 9.30 electrons, and dxy + dx²−y² − (dxz + dyz)/2 − dz² is −0.60, with z along the axis of Vzz. These counts move charge from anions to cations, so they compare only between sites with like neighbours, and to about 0.03 electron. A positive imbalance makes Vzz more positive, but uneven p orbitals, which aren't counted, often outweigh it.", "The remaining notes are on the crystal's structure and ground state.", "Without a U, the gap in r²SCAN of a compound with moments on an open d shell can be several times too narrow."]}, "run_times": {"this_property": ["r²SCAN single point with electric field gradients (16 atoms, 160 k-points, spin-polarised): 30 s on 16 vCPUs (Intel Xeon).", "r²SCAN single point (16 atoms, 160 k-points, spin-polarised): 50 s on 16 vCPUs (Intel Xeon).", "Together these used 21 vCPU-minutes."]}}